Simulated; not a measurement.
{"formula": "BaFe2F8", "space_group": "C2", "property": "orbital make-up of the electronic states", "method": {"name": "r²SCAN+U (U = 2.5 eV on Fe), with Löwdin's projections of the states", "program": "our DFT code", "known_error": "In our tests on eleven compounds of Cr to Ni, VASP's U, which acts on other orbitals than our DFT code's, gave the d states 1 to 9 points more of the valence edge, in one made the lowest empty state another band's, and moved the d states' centre up by up to 0.4 eV and the anion's p down by up to 0.6 in the five where those were compared, while another choice of orbitals often changes a share by 10 to 60% of itself."}, "notes": ["Our DFT code projects the states on free atoms' orbitals, made orthogonal by Löwdin's method, and our own script averages over energy, so counts and shares are approximate.", "A shell's centre is the mean energy of the middle 80% of its filled states, over all its element's atoms, and its marks are the means around their 10% and 90% points. Its count includes its share of the bonds, so a formally empty shell has one too.", "What a shell has below the lowest energy that is counted, as in the 2s bands of N, O and F, is left out, so its count can be short.", "Energies are from the valence-band top, and states are counted down to −12 eV, or −17 for Ba 5p. A shell may have gaps between its marks, so its centre is a mean and needn't be a level. Weight in a distant band can pull a mark far out, and the centre too.", "The U lowers the filled states of the shell that it acts on and raises the empty ones, so these figures depend on its size.", "The shares of the highest filled and the lowest empty state are means over any states that are degenerate with them. Those within 0.3 eV can differ, since a flatter band nearby can outweigh that state.", "The rest of the states lies in shells that aren't named, such as most elements' outer s, or in no orbital, as between the atoms. Most metals' empty p shells aren't projected on, so their neighbours' counts and shares take in part of that weight.", "The empty d shell of Ba is projected on for the shares, and not for the counts.", "The d shell of Ba is wide enough to take in part of the neighbours' states, so its weight in the filled states can be too high.", "These states are calculated without spin–orbit coupling, which would split Ba 5p.", "The remaining notes are on the crystal's structure and ground state.", "In our tests on five chlorides and bromides, the gap in r²SCAN with a U was up to 1.5 eV too narrow. We have tested no fluoride, whose gap may be several eV too narrow.", "r²SCAN+U can choose the wrong magnetic order, or give one to a crystal that really has none."], "structure": {"cell": {"a": 13.879, "b": 4.686, "c": 4.757, "beta": 98.74}, "sites": [["Ba", "2a", 0, 0, 0], ["Fe", "4c", 0.1948, 0.6517, 0.7176], ["F", "4c", 0.0909, 0.4765, 0.8725], ["F", "4c", 0.099, 0.8903, 0.5159], ["F", "4c", 0.2017, 0.3788, 0.4191], ["F", "4c", 0.2039, 0.933, 0.0372]], "relaxed_in": "r²SCAN+U (U = 2.5 eV on Fe)", "starting_structure": "a guess, made by putting other elements into another crystal's structure, and relaxing or resizing it with learned potentials"}, "values": {"filled_shells": {"Ba 5p": {"electrons_per_atom": 6.0, "centre_eV": -8.77, "lower_mark_eV": -8.9, "upper_mark_eV": -7.6}, "Fe 3d": {"electrons_per_atom": 5.5, "centre_eV": -4.96, "lower_mark_eV": -6.3, "upper_mark_eV": -1.1}, "F 2p": {"electrons_per_atom": 5.7, "centre_eV": -2.02, "lower_mark_eV": -4.4, "upper_mark_eV": -0.7}}, "shares_within_0.3_eV_of_the_valence_band_top_percent": {"F 2p": 73, "Fe 3d": 24, "Ba 5d": 1, "the rest": 2}, "shares_within_0.3_eV_of_the_conduction_band_bottom_percent": {"Fe 3d": 92, "F 2p": 8}, "shares_of_the_highest_filled_state_percent": {"F 2p": 74, "Fe 3d": 24, "Ba 5d": 1, "the rest": 2}, "shares_of_the_lowest_empty_state_percent": {"Fe 3d": 92, "F 2p": 7, "the rest": 1}}, "ground_state": {"method": "r²SCAN+U", "program": "our DFT code", "energy_above_hull_meV_per_atom": 4, "magnetic_order": "antiferromagnetic"}, "notes_on_the_results": {"notes": ["The highest energy at which Ba 5p holds most of the states is −8.68 eV, and the next band begins 2.15 eV above that."]}, "run_times": {"this_property": ["Our DFT code, r²SCAN+U single point with density of states, 2 runs (11 atoms, 6×6×6 k-mesh, 2,028-point k-mesh for the density of states, spin-polarised): 2.8 to 3.5 min each on 16 vCPUs (AMD EPYC).", "Of these, the runs added for the analysis of the shells (methods run: r²SCAN+U) used 57 vCPU-minutes.", "Of these, the runs added for the analysis of the band edges (methods run: r²SCAN+U) used 45 vCPU-minutes.", "A calculation may also rest on runs that weren't added for it."]}}